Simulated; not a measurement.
{"formula": "AmN", "space_group": "Fm-3m", "property": "plasma frequency and Fermi velocity", "method": {"name": "r²SCAN", "program": "The DFT code and BoltzTraP2 26.3.1", "known_error": "In our tests on 28 metals, its plasma frequencies missed the measured ones by 13% in the median and were mostly too high, most of all in the magnets Fe and FeSn, at 1.7 and 2.6 times the measured."}, "notes": ["BoltzTraP2 interpolated the bands from 220 irreducible k-points. The sums over the Fermi surface are at 300 K, without spin–orbit coupling. The plasma frequency is Drude's, unscreened. All electrons are taken to have one mean free path λ, which isn't calculated. Correlations that make electrons heavier are left out.", "In reality an actinide's 5f bands are much changed by spin–orbit coupling and by correlation, which are left out, so these figures are only a rough guide wherever those bands reach the Fermi level.", "These are the figures of the magnetic order that is given, and can change much with that order.", "The remaining notes are on the crystal's structure and ground state.", "Rough estimates, from structures that learned potentials relaxed, put some other structures of this formula higher, and DFT didn't calculate them.", "Nearly all the compounds of Am from which the hull is built are copies of like elements' compounds, so a missing competing phase is likelier than usual.", "A partly filled 5f shell has several states in r²SCAN, and a calculation can end in one that is up to 0.1 eV per atom above the lowest, with another gap and another ranking of the magnetic orders. In our tests, r²SCAN's volumes for metals with moments on americium ran from 4 to 15% too large. In our tests against measurement, r²SCAN bound trivalent americium too weakly, by about 0.8 eV for each Am atom, and tetravalent by 0.4. So it can make americium divalent where it really isn't.", "The ground state's moments on americium are the spins alone, without the orbital moments that spin–orbit coupling brings. In trivalent americium, the usual kind, the orbital moment cancels the spin, so americium may really have no moment.", "DFT can miss strong correlation in the 5f bands of americium, so the real states at the Fermi level may be quite different.", "r²SCAN can give a metal moments that are too large, or that the real one lacks, and can choose the wrong order."], "caution": "The crystal's structure or ground state is in some doubt; see the notes after the results.", "structure": {"cell": {"a": 5.003}, "sites": [["Am", "4a", 0, 0, 0], ["N", "4b", 0.5, 0.5, 0.5]], "relaxed_in": "r²SCAN", "starting_structure": "a guess, made by putting other elements into another crystal's structure, with its cell estimated from like compounds, by learned potentials and a fit to DFT's volumes"}, "values": {"plasma_frequency_eV": 3.64, "rms_fermi_velocity_1e5_m_per_s": 2.81, "resistivity_times_mean_free_path_1e-16_ohm_m2": 10.5, "spin_polarisation_of_current_percent": 100}, "ground_state": {"method": "r²SCAN", "program": "dft", "energy_above_hull_meV_per_atom": 0, "magnetic_order": "ferromagnetic", "kind_of_order_is_decided_in_this_method": false}, "notes_on_the_results": {"notes": ["The mean plasma frequency is 3.64 eV for the majority spin and 0.00 eV for the minority spin, which add in squares. In these sums the two spins have 1.00 and 0.00 states per eV and atom. With one relaxation time, the current's spin polarisation is 100%, in favour of the majority spin.", "The remaining notes are on the crystal's structure and ground state.", "Spin–orbit coupling takes the ground state's density of states at the Fermi level from 1.02 to 1.44 per eV per atom. So large a change may come from a sharp peak, and is then unreliable.", "Its orders lie further apart than couplings of spins could put them, mostly by their fillings of the 5f orbitals, so the order is in doubt."]}, "run_times": {"this_property": ["r²SCAN single point with band energies, 3 runs (2 atoms, 19×19×19 k-mesh, spin-polarised): from 19 s (bands at 84 k-points) to 27 s (bands at 320 k-points) on 4 vCPUs (Intel Xeon), summing to 66 s.", "BoltzTraP2, band interpolation and Boltzmann transport, 2 runs (2 atoms, 7 bands): 6 s (84 irreducible k-points) and 6 s (220 irreducible k-points) on 4 vCPUs (Intel Xeon).", "Together these used 5.2 vCPU-minutes."]}}